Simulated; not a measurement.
{"formula": "Li2ZnF4", "space_group": "C2/m", "property": "spin–orbit splittings at the band edges", "method": {"name": "r²SCAN with spin–orbit coupling", "program": "dft", "known_error": "In our tests on 11 semiconductors with no atom heavier than tellurium, r²SCAN's split-off energies were typically 5% under the measured ones (in Carrier and Wei, arXiv:cond-mat/0403409), while its gaps are usually too narrow, and its spin splittings have had only one test against measurement (Sakano et al., arXiv:1205.3005)."}, "notes": ["The bands, and so the gap, were made self-consistent with spin–orbit coupling, with no atom moved.", "The crystal has an inversion, which with time reversal keeps every level twofold, so no band's spins are split.", "Coordinates of k are in the reciprocal axes of the conventional cell.", "The remaining notes are on the crystal's structure and ground state.", "The gap of a halide in r²SCAN is typically 25 to 35% too narrow, by our tests."], "caution": "The crystal's structure or ground state is in some doubt; see the notes after the results.", "structure": {"cell": {"a": 10.639, "b": 3.148, "c": 4.928, "beta": 106.27}, "sites": [["Li", "4i", 0.3456, 0, 0.4589], ["Zn", "2a", 0, 0, 0], ["F", "4i", 0.157, 0, 0.338], ["F", "4i", 0.4336, 0, 0.1902]], "relaxed_in": "r²SCAN", "starting_structure": "a calculated one from the Alexandria database"}, "values": {"r²SCAN_gap_without_the_coupling_eV": 5.85, "r²SCAN_gap_with_the_coupling_eV": 5.85, "valence_top_at": "near k = (0.02, 0.31, −0.5)", "conduction_bottom_at": "Γ", "valence_spin_splitting_meV": 0, "valence_spin_splitting_coefficient_α_eV_Å": 0, "conduction_spin_splitting_meV": 0, "conduction_spin_splitting_coefficient_α_eV_Å": 0}, "ground_state": {"method": "r²SCAN", "program": "dft", "energy_above_hull_meV_per_atom": 26, "magnetic_order": "none"}, "notes_on_the_results": {"notes": ["Without the coupling, neither edge is a threefold level that lies clear of the other bands, so no split-off energy is given.", "The remaining notes are on the crystal's structure and ground state.", "Learned potentials relaxed some other structures of this formula and put them higher, and DFT didn't calculate them, so one may still be lower."]}, "run_times": {"this_property": ["r²SCAN+SOC single point with band energies (7 atoms, 135 k-points, with a search for the band edges over many further k-points): 5 s on 16 vCPUs (Intel Xeon)."]}}